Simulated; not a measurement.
{"formula": "Y2Sn", "space_group": "Pnma", "property": "electric field gradients and quadrupole couplings", "method": {"name": "r²SCAN", "program": "dft", "known_error": "In our tests on 74 crystals, 83 quadrupole couplings of various elements lay typically 10% from the measured ones, and within 25% four times in five, though small ones can be far off."}, "notes": ["The gradients are for atoms at rest. Vzz is the tensor's principal value of largest size. A site's number counts its element's sites in the structure's order.", "Spin–orbit coupling is left out, which can move the gradients at and beside Sn. In our tests it moved some heavy elements' by next to nothing, and Bi's in Bi₂Se₃ by over half."], "caution": "Some of these results are doubtful; see the notes after them.", "structure": {"cell": {"a": 6.841, "b": 4.822, "c": 10.302}, "sites": [["Y", "4c", 0.0708, 0.25, 0.2073], ["Y", "4c", 0.1646, 0.25, 0.5472], ["Sn", "4c", 0.2026, 0.25, 0.868]], "relaxed_in": "r²SCAN", "starting_structure": "a calculated one from the Open Quantum Materials Database"}, "values": {"sites": {"Y1": {"Vzz_1e21_V_per_m2": -4.06, "asymmetry": 0.26}, "Y2": {"Vzz_1e21_V_per_m2": -6.31, "asymmetry": 0.91}, "Sn": {"Vzz_1e21_V_per_m2": 10.6, "asymmetry": 0.53, "Vzz_axis": "at 78° to its shortest bond (to Y)"}}}, "ground_state": {"method": "r²SCAN", "program": "dft", "energy_above_hull_meV_per_atom": 70, "magnetic_order": "none"}, "notes_on_the_results": {"notes": ["By Löwdin's projections, Sn's p orbital along the axis of Vzz holds 1.05 electrons, and the two across it 1.12 each on average. These counts move charge from anions to cations, so they compare only between sites with like neighbours, and to about 0.03 electron. In our tests an imbalance of under 0.2 electron followed the gradient poorly.", "At Y1 and Y2, a coarser mesh of k-points may change the gradient by up to a quarter, or by 0.04 × 10²¹ V/m² where it is small.", "Where the asymmetry is near 1, Vzz's sign and axis say little."]}, "run_times": {"this_property": ["r²SCAN single point with electric field gradients, 2 runs (12 atoms): 11 s (280 k-points) and 20 s (560 k-points) on 16 vCPUs (AMD EPYC).", "r²SCAN single point (12 atoms, 280 k-points): 12 s on 16 vCPUs (AMD EPYC).", "Together these used 11 vCPU-minutes."]}}